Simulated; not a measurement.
{"formula": "Sr2Nb2O7", "space_group": "Cmc2_1", "property": "core-level shift in X-ray photoemission", "of": {"line": "O 1s", "reference": "IrO₂, in space group 136"}, "method": {"name": "r²SCAN without spin–orbit coupling, with a core electron taken out of one atom in a supercell of 132 atoms, and the valence electrons relaxed (ΔSCF). Our own script subtracts the reference crystal's result", "program": "VASP 6.6.1, with our DFT code and pydefect 0.10.1 for a charged supercell's images", "known_error": "In our tests on 16 lines of oxides with a gap, 11 shifts were 0.4 to 1.5 eV above the measured ones, by 1.1 on average, and the others, which were Ti's and those of the narrow-gap Bi₂O₂Se, were up to 0.8 below them."}, "notes": ["The hole leaves the supercell charged. The screening part includes a correction of +0.38 eV for its periodic images, with the electrons' permittivity of 4.1 to 4.6 that our DFT code gives in r²SCAN.", "Counted from the valence band's top, as the known error's measurements of such crystals are too, a shift tells as much of that top as of the atom's charge. Counted from the Fermi level, as most spectra are, the line would lie higher by up to that top's real distance from the conduction band. The top is r²SCAN's, whose error differs between kinds of state, so a small shift between two crystals with unlike tops may be the functional's.", "The sites of O are numbered as the structure lists them, and a value without a site is the mean over its atoms.", "A positive shift is a higher binding energy than the reference's. The initial-state part is from the level's depth in the ground state, and the screening part is positive where the hole is screened less well than in the reference. Satellites, vibrations and surfaces are left out.", "The level's depth is from the crystal's own cell, and the screening part from two runs of the supercell with the same settings, with the hole and without. There the hole's atom is a species of its own, and the others may have softer PAW files.", "The reference was calculated at its measured structure.", "The remaining notes are on the crystal's structure and ground state.", "In a wide-gap oxide of Ti, V, Nb, Ta, Mo or W, the gap in r²SCAN is typically 0 to 15% below the measured edge of absorption, by our tests."], "values": {"binding_energy_from_the_valence_band_top_eV": 527.78, "binding_energy_shift_eV": -2.22, "initial_state_part_eV": -3.56, "screening_part_eV": 1.34, "binding_energy_from_the_valence_band_top_by_site_eV": {"O1": 528.06, "O2": 527.79, "O3": 527.54, "O4": 527.89, "O5": 527.96, "O6": 527.7, "O7": 527.54}, "binding_energy_shift_by_site_eV": {"O1": -1.94, "O2": -2.21, "O3": -2.46, "O4": -2.11, "O5": -2.04, "O6": -2.3, "O7": -2.46}, "initial_state_part_by_site_eV": {"O1": -3.29, "O2": -3.53, "O3": -3.87, "O4": -3.5, "O5": -3.26, "O6": -3.69, "O7": -3.74}, "screening_part_by_site_eV": {"O1": 1.35, "O2": 1.32, "O3": 1.41, "O4": 1.39, "O5": 1.22, "O6": 1.39, "O7": 1.28}, "counted_from": "the valence band's top", "reference_counted_from": "the Fermi level"}, "structure": {"cell": {"a": 3.961, "b": 26.88, "c": 5.736}, "sites": [["Sr", "4a", 0, 0.0515, 0], ["Sr", "4a", 0, 0.2078, 0.4339], ["Nb", "4a", 0, 0.3383, 0.4677], ["Nb", "4a", 0, 0.4419, 0.9989], ["O", "4a", 0, 0.0486, 0.5265], ["O", "4a", 0, 0.1508, 0.0029], ["O", "4a", 0, 0.2855, 0.6798], ["O", "4a", 0, 0.3001, 0.2056], ["O", "4a", 0, 0.3895, 0.7947], ["O", "4a", 0, 0.4073, 0.3027], ["O", "4a", 0, 0.4924, 0.752]], "relaxed_in": "r²SCAN", "starting_structure": "a measured one from the Crystallography Open Database"}, "ground_state": {"method": "r²SCAN", "program": "our DFT code", "energy_above_hull_meV_per_atom": 0, "magnetic_order": "none"}, "run_times": {"this_property": ["Our DFT code, r²SCAN DFPT permittivity and Born charges with their ground state (22 atoms, 40 k-points, 120-point k-mesh for the field's response in a reduced basis): 2.7 min on 16 vCPUs (AMD EPYC).", "pydefect, image-charge correction: 1 s on 4 vCPUs (Intel Xeon).", "Its runs, timed or not, include those on its reference."]}}